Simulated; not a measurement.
{"formula": "Au8GeSb2", "space_group": "C2/m", "property": "plasma frequency and Fermi velocity", "method": {"name": "r²SCAN", "program": "The DFT code and BoltzTraP2 26.3.1", "known_error": "In our tests on 28 metals, its plasma frequencies missed the measured ones by 13% in the median and were mostly too high, most of all in the magnets Fe and FeSn, at 1.7 and 2.6 times the measured."}, "notes": ["BoltzTraP2 interpolated the bands from 2034 irreducible k-points. The sums over the Fermi surface are at 300 K, without spin–orbit coupling. The plasma frequency is Drude's, unscreened. All electrons are taken to have one mean free path λ, which isn't calculated. Correlations that make electrons heavier are left out."], "structure": {"cell": {"a": 18.979, "b": 4.046, "c": 5.789, "beta": 95.73}, "sites": [["Au", "4i", 0.0757, 0, 0.4139], ["Au", "4i", 0.1348, 0, 0.8918], ["Au", "4i", 0.2652, 0, 0.1864], ["Au", "4i", 0.4656, 0, 0.2603], ["Ge", "2a", 0, 0, 0], ["Sb", "4i", 0.3231, 0, 0.638]], "relaxed_in": "r²SCAN", "starting_structure": "a calculated one from the Alexandria database"}, "values": {"plasma_frequency_eV": 5.32, "rms_fermi_velocity_1e5_m_per_s": 8.55, "resistivity_times_mean_free_path_1e-16_ohm_m2": 15.5, "lowest_plasma_frequency_eV": 4.4, "highest_plasma_frequency_eV": 6.09, "resistivity_times_mean_free_path_along_best_axis_1e-16_ohm_m2": 12.4, "resistivity_times_mean_free_path_along_worst_axis_1e-16_ohm_m2": 21.0}, "ground_state": {"method": "r²SCAN", "program": "dft", "energy_above_hull_meV_per_atom": 91, "magnetic_order": "none"}, "notes_on_the_results": {"notes": ["The plasma frequency is 6.09 eV along b, 5.32 at 12° from [10−1] and 4.40 at 29° from the normal to the ab plane, with a root mean square of 5.32. On their own k-mesh, these sums have 0.30 states per eV and atom at the Fermi level.", "The resistivity times λ is 12.4 × 10⁻¹⁶ Ω m² along b, 15.4 at 11° from [10−1] and 21.0 at 27° from the normal to the ab plane, with a harmonic mean of 15.5."]}, "run_times": {"this_property": ["r²SCAN single point with band energies, 9 runs (11 atoms, 240 k-points): from 22 s (bands at 95 k-points) to 98 s (bands at 295 k-points) on 16 vCPUs (Intel Xeon), summing to 8.8 min.", "BoltzTraP2, band interpolation and Boltzmann transport, 4 runs (11 atoms, 6 bands): from 7 s (295 irreducible k-points) to 26 s (2,034 irreducible k-points) on 4 vCPUs (AMD EPYC), summing to 51 s.", "Together these used 2.4 vCPU-hours."]}}